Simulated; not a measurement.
{"formula": "Na6CdO4", "space_group": "P4_2/nmc", "property": "orbital make-up of the electronic states", "method": {"name": "r²SCAN, with Löwdin's projections of the states", "program": "our DFT code", "known_error": "In our tests on 61 crystals, our DFT code and VASP agreed within 0.05 eV on a centre and 1 point on a share nine times in ten, but another choice of orbitals often changes a share by 10 to 60% of itself, and typically moves a centre by 0.1 eV, or by 0.3 for an early metal's d and 0.7 for a metal's p."}, "notes": ["Our DFT code projects the states on free atoms' orbitals, made orthogonal by Löwdin's method, and our own script averages over energy, so counts and shares are approximate.", "A shell's centre is the mean energy of the middle 80% of its filled states, over all its element's atoms, and its marks are the means around their 10% and 90% points. Its count includes its share of the bonds, so a formally empty shell has one too.", "What a shell has below the lowest energy that is counted, as in the 2s bands of N, O and F, is left out, so its count can be short.", "In our tests against measurement (in arXiv:1505.05245 and arXiv:2007.11150), r²SCAN put the d states of Zn and Cd 1.6 to 3.2 eV too high.", "Energies are from the valence-band top, and states are counted down to −12 eV, or −17 for Cd 4d. A shell may have gaps between its marks, so its centre is a mean and needn't be a level. Weight in a distant band can pull a mark far out, and the centre too.", "The shares of the highest filled and the lowest empty state are means over any states that are degenerate with them. Those within 0.3 eV can differ, since a flatter band nearby can outweigh that state.", "The remaining notes are on the crystal's structure and ground state.", "The gap of an oxide of Zn, Cd, In or tetravalent Sn in r²SCAN is often half the real one."], "caution": "Some of these results are doubtful; see the notes after them.", "values": {"filled_shells": {"Cd 4d": {"electrons_per_atom": 10.0, "centre_eV": -6.26, "lower_mark_eV": -6.3, "upper_mark_eV": -5.6}, "O 2p": {"electrons_per_atom": 5.4, "centre_eV": -0.81, "lower_mark_eV": -2.0, "upper_mark_eV": -0.2}}, "shares_within_0.3_eV_of_the_valence_band_top_percent": {"O 2p": 93, "Cd 4d": 4, "the rest": 3}, "shares_within_0.3_eV_of_the_conduction_band_bottom_percent": {"O 2p": 11, "the rest": 89}, "shares_of_the_highest_filled_state_percent": {"O 2p": 92, "Cd 4d": 5, "the rest": 3}, "shares_of_the_lowest_empty_state_percent": {"O 2p": 6, "the rest": 94}}, "structure": {"origin_choice": 2, "cell": {"a": 7.598, "c": 5.471}, "sites": [["Na", "4d", 0.25, 0.25, 0.187], ["Na", "8f", 0.5345, 0.4655, 0.25], ["Cd", "2a", 0.75, 0.25, 0.75], ["O", "8g", 0.25, 0.0083, 0.449]], "relaxed_in": "r²SCAN", "starting_structure": "a calculated one from the Alexandria database"}, "ground_state": {"method": "r²SCAN", "program": "our DFT code", "energy_above_hull_meV_per_atom": 0, "magnetic_order": "none"}, "notes_on_the_results": {"notes": ["The rest of the states lies in shells that aren't named, such as most elements' outer s, or in no orbital, as between the atoms. At the conduction-band bottom it is so large that the named shells are a poor description. Most metals' empty p shells aren't projected on, so their neighbours' counts and shares take in part of that weight.", "The remaining notes are on the crystal's structure and ground state.", "Learned potentials relaxed some other structures of this formula and put them higher, and DFT didn't calculate them, so one may still be lower."]}, "run_times": {"this_property": ["Our DFT code, r²SCAN single point with density of states (22 atoms, 80 k-points, 640-point k-mesh for the density of states): 26 s on 16 vCPUs (Intel Xeon)."]}}